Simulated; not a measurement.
{"formula": "BaIn4", "space_group": "I4/mmm", "property": "Seebeck coefficient against doping and temperature", "of": {"carriers": "holes"}, "method": {"name": "Boltzmann equation at a constant relaxation time, on r²SCAN's bands with spin–orbit coupling", "program": "The DFT code and BoltzTraP2 26.3.1", "known_error": "In our tests on six undoped semimetals at 300 K, it had the wrong sign in four, and missed the measured coefficients by 9 to 177 μV/K. In later tests with the DFT code on ScAs and WSi₂, whose bands overlap by over 1 eV, it had the right signs, and missed their small coefficients by up to 7 μV/K. Our only test on a doped crystal whose bands overlap by over 0.1 eV in r²SCAN was Cu₃SbSe₄, which is really a semiconductor, and there it missed measured coefficients by up to 340 μV/K."}, "notes": ["Each mass is that of one parabolic band with as many holes and the same conductivity or Seebeck coefficient. Those are of the holes alone, and count the undoped crystal's own among them.", "The values without an axis are for grains of all orientations side by side.", "While one sign of carrier conducts, the coefficient depends on how the relaxation time changes with energy, and not on its length. The second set of values has scattering in proportion to the density of states, which in doped crystals missed measurements by more, nearly always falling short, and sometimes had the wrong sign. Among undoped semimetals it had the measured sign in CoSi, NbP, NbAs, TaAs and ScAs, but on r²SCAN's bands not in Fe₂VAl.", "Doping only moves the Fermi level in the static crystal's bands, which is crude at 10²¹ per cm³. Phonon drag and polarons are left out, and whether the crystal can be so doped or so heated isn't calculated."], "caution": "Some of these results are doubtful; see the notes after them.", "values": {"seebeck_coefficient_microvolt_per_K": null}, "structure": {"cell": {"a": 5.006, "c": 12.103}, "sites": [["Ba", "2a", 0, 0, 0], ["In", "4d", 0, 0.5, 0.25], ["In", "4e", 0, 0, 0.3828]], "relaxed_in": "r²SCAN", "starting_structure": "a calculated one from the Materials Project"}, "ground_state": {"method": "r²SCAN", "program": "dft", "energy_above_hull_meV_per_atom": 0, "magnetic_order": "none"}, "notes_on_the_results": {"notes": ["The interpolation misses further points by about 31 meV, which is more than our check allows. So the figures are only a guide, and aren't counted as this crystal's values.", "The undoped crystal's own electrons and holes change the coefficient by 10 μV/K or more up to 10²¹ per cm³ at 300 K, up to 10²¹ at 600 K and up to 10²¹ at 900 K, and the second set's often at heavier doping and lower temperature too. Those values, of which some even have their sign reversed, hang on the overlap, and on giving electrons and holes the same relaxation time. r²SCAN can close a real gap.", "The bands have an overlap of 1.13 eV, against an overlap of 0.87 eV without spin–orbit coupling. A narrow gap or an overlap can change much with the method, and these results with it.", "Within 0.3 eV of their top, the valence bands have maxima at a point near k = (0.07, 0.06, 0.89) (8 valleys) and at a point near k = (0, 0, 0.67) (2 valleys, 0.03 eV lower). Here k is in the reciprocal axes of the conventional cell. Valleys with a barrier of under 15 meV between them count as one.", "BoltzTraP2 interpolated the bands from 705 k-points that symmetry leaves distinct, and misses further points in and around the overlap by about 31 meV.", "If the real crystal has a gap, even HSE06 may leave it too narrow or closed, since the structure was relaxed without one, which can move the bonds that set it.", "The undoped values hang on the overlap, and the coefficient above all on the assumption that electrons and holes have the same relaxation time. At 300 K the two sets disagree even in its sign, so the bands alone don't settle it.", "The highest power factor is sought among the dopings of 10¹⁷ to 10²¹ per cm³ that give the coefficient the carriers' own sign, and leave the Fermi level within 0.5 eV of the overlap. At 600 and 900 K it is still rising at one of those limits. At 300, 600 and 900 K its coefficient is under 100 μV/K in size, so the carriers' own conduction of heat would leave a poor thermoelectric.", "The remaining notes are on the crystal's structure and ground state.", "Learned potentials relaxed some other structures of this formula and put them higher, and DFT didn't calculate them, so one may still be lower."]}, "run_times": {"this_property": ["r²SCAN+SOC single point with band energies, 4 runs (5 atoms, 400 k-points): from 9 s (bands at 30 k-points) to 37 s (bands at 269 k-points) on 16 vCPUs (AMD EPYC), summing to 99 s.", "BoltzTraP2, band interpolation and Boltzmann transport (5 atoms, 7 bands, 705 irreducible k-points): 18 s on 4 vCPUs (Intel Xeon).", "BoltzTraP2, band interpolation and search for valleys (5 atoms, 7 bands, 705 irreducible k-points): 15 s on 4 vCPUs (Intel Xeon).", "Together these used 29 vCPU-minutes."]}}